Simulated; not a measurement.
{"formula": "Zr3SnC2", "space_group": "P6_3/mmc", "property": "relaxed structure and formation energy", "method": {"name": "r²SCAN", "program": "dft", "known_error": "On alloys and other crystals with few anions or none in our tests, it missed measured formation enthalpies by 0.05 eV per atom and volumes by 1.5% on average. Its competing phases and elements may have used any of our builds. Put on one zero, their energies agreed within 0.13 meV per atom in nine of ten, but about one magnetic run in fifty ended in another state."}, "notes": ["A learned potential took the relaxation's first steps, and DFT finished it. No distortion of lower symmetry was looked for, except any that an order of spins or orbitals brings, so the crystal may be unstable against one.", "The values with spin–orbit coupling rest on a further run, with no atom moved. All the others leave it out.", "The hull is built from a list of measured and predicted phases of these elements, in the same method. Most of those were relaxed by a learned potential and then loosely by DFT, which in a few left the potential's cell as it was.", "In our tests the cohesive energies of 22 transition metals missed by 0.4 eV per atom on average, and a compound carries its elements' errors in proportion.", "The states at the Fermi level are averaged over about 0.1 eV.", "A label such as Zr1 counts that element's sites, in the structure's order.", "Our list of phases has no other structure of this formula, so none was compared.", "r²SCAN puts grey tin, the reference for Sn, about 0.1 eV per atom too far below white tin, the metal (against the real difference in Mehl et al., arXiv:2010.07168). So a metal's formation energy can be about 0.1 eV too high for each Sn atom, as our fit to measured intermetallics also finds, with a wide scatter. That changes its energy above the hull only where elemental Sn is a competing phase."], "structure": {"cell": {"a": 3.372, "c": 20.011}, "sites": [["Zr", "2a", 0, 0, 0], ["Zr", "4f", "1/3", "2/3", 0.1284], ["Sn", "2b", 0, 0, 0.25], ["C", "4f", "1/3", "2/3", 0.57]], "relaxed_in": "r²SCAN", "before_relaxation": {"source": "a calculated one from the Open Quantum Materials Database", "space_group": "P6_3/mmc", "cell": {"a": 3.378, "c": 20.084}, "sites": [["Zr", "2a", 0, 0, 0], ["Zr", "4f", "1/3", "2/3", 0.1284], ["Sn", "2b", 0, 0, 0.25], ["C", "4f", "1/3", "2/3", 0.5698]]}}, "values": {"formation_energy_eV_per_atom": -0.952, "energy_above_hull_meV_per_atom": 0, "cohesive_energy_eV_per_atom": 6.88, "band_gap_eV": 0.0, "states_at_fermi_level_per_eV_per_atom": 0.28, "unenhanced_sommerfeld_coefficient_mJ_per_K2_per_mol_of_atoms": 0.67, "density_g_per_cm3": 7.02, "volume_Å3_per_atom": 16.43, "magnetic_order": "none", "formation_energy_with_spin_orbit_eV_per_atom": -0.952, "band_gap_with_spin_orbit_eV": 0.0, "states_at_fermi_level_with_spin_orbit_per_eV_per_atom": 0.28, "dimensions_of_bonding": 3, "is_polar": false, "nearest_neighbours_Å": {"Zr–C": 2.27, "Zr–Sn": 3.12}, "neighbours": {"Zr1": "6 C at 2.40 Å and 12 Zr (6 at 3.22 and 6 at 3.37 Å) [ZrC₆ octahedron]", "Zr2": "3 C at 2.27 Å, 3 Sn at 3.12 Å and 9 Zr (3 at 3.22 and 6 at 3.37 Å)", "Sn": "6 Zr at 3.12 Å and 6 Sn at 3.37 Å [anticuboctahedron]", "C": "6 Zr (3 at 2.27 and 3 at 2.40 Å) [CZr₆ octahedron, angles 87 to 96°]"}, "lowest_mixture_of_other_formulas": [{"formula": "Zr4SnC3", "space_group": "P6_3/mmc", "share_of_atoms": 0.667, "formation_energy_eV_per_atom": -0.965, "structure_is_by_analogy": true}, {"formula": "Zr2SnC", "space_group": "P6_3/mmc", "share_of_atoms": 0.333, "formation_energy_eV_per_atom": -0.879, "structure_is_from": "the Materials Project"}], "energy_above_that_mixture_meV_per_atom": -15}, "notes_on_the_results": {"notes": ["Through its 6 C, Zr1 shares edges with 12 Zr, and corners with 6 Zr (Zr–C–Zr 175°). Through its 3 C, Zr2 shares edges with 3 Zr, and corners with 9 Zr (Zr–C–Zr 96 to 175°). That count leaves out Sn.", "The formation energy is relative to ω-Zr (lower in r²SCAN than its usual form), grey Sn and graphite.", "The relaxed crystal is itself among the listed phases, one built by analogy with a form of Ti₃SnC₂.", "No lower state came from starting with parallel spins.", "Its electrons could fill whole bands, but these overlap the next by at least 1.50 eV."]}, "run_times": {"relaxation_and_ground_state": ["The learned potential PET-MAD, first guess at the structure, which DFT may not use (12 atoms): 13 s on 4 vCPUs (AMD EPYC).", "r²SCAN single point, 5 runs (12 atoms): from 10 s (242 k-points, light settings) to 18 s (242 k-points, spin-polarised, light settings) on 4 vCPUs (AMD EPYC), summing to 77 s.", "r²SCAN relaxation (12 atoms, 242 k-points, 5 steps): 9 s on 16 vCPUs (AMD EPYC).", "r²SCAN single point with band energies (12 atoms, 288 k-points, bands at 135 k-points): 13 s on 16 vCPUs (AMD EPYC).", "r²SCAN single point with density of states (12 atoms, 162 k-points, 1,296-point k-mesh for the density of states): 10 s on 16 vCPUs (AMD EPYC).", "r²SCAN+SOC single point with density of states (12 atoms, 162 k-points, 1,296-point k-mesh for the density of states): 23 s on 16 vCPUs (AMD EPYC).", "Together these used 21 vCPU-minutes."]}}